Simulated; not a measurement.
{"material": "amorphous Zr₀.₆Hf₀.₄O₂ on GaN", "family": "amorphous insulators on GaN and silicon carbide", "design": {"channel": "GaN", "host": "Zr", "guest": "Hf", "share": 0.4, "nitrogen": 0}, "what": "one cell of amorphous Zr₀.₆Hf₀.₄O₂", "formula": "Hf13Zr20O66", "method": "Quenched from the melt with the learned potential PET-MAD, which also gave the vibrations, and relaxed with its cell in r²SCAN (our DFT code). The gap with vibrations is from one snapshot, so its difference from the gap at rest is noisy. A gap is at Γ. It passes over one filled level for every 20 anions, and up to as many empty ones that are spread over fewer than ten atoms. The optical permittivity is from r²SCAN in VASP.", "check_against_measurements": {"summary": "Barriers for holes were compared with 18 photoemission values from three groups, mostly of simple oxides on GaN. A change of insulator within one group's values was 0.63 eV off, against 1.03 eV for predicting no change, but among the metal oxides alone it was hardly better than predicting no change. Barriers for electrons failed the same check (1.6 eV off, no better than no change), and oxynitrides, the interface's own dipole and the other properties are unchecked.", "properties": {"barrier for holes": {"bar": "missed, with an error in a change of 0.63 eV, where 0.5 was allowed and predicting no change gives 1.03", "least_change_taken_as_resolved": "0.65 eV"}}, "failed": {"barrier for electrons": "an error in a change of 1.63 eV, against a bar of 0.50 and 1.60 for predicting no change"}}, "known_limit": "Against 12 measured cases on GaN and SiC, ten of this method's conduction edges were within about 0.8 eV, as often high as low. MgO's was about 3 eV too low, and that of an oxide of Al and Ti 1.5 eV too high. So a change in the barrier for electrons between insulators was no better than predicting none.", "caveats": ["By our own rule, a cell is partly crystallised if its cations' strongest Bragg peak is over half a perfect crystal's. Glassy ones have 0.15 to 0.4 of it, and some lie between.", "The hybrid's gaps of these glasses can miss those of real films by about 2 eV either way. Silica's is 9.9 eV against a measured 8.9 (Afanas'ev and Stesmans, 2000), and MgO's barriers on GaN are 2.3 eV for holes and 0.1 for electrons, against a measured 1.2 and 2.8 (Supardan and colleagues, 2019)."], "quench_ps": 13.8, "partly_crystallised": false, "density_g_cm3": 6.982, "optical_permittivity_zz": 4.487, "gap_ev": {"r2scan": 4.447, "hse06": 5.57, "dielectric_dependent_pbe0": 6.076, "dielectric_dependent_pbe0_with_vibrations": 5.86}, "cations": {"Hf": {"anions_around": 6.538, "median_bond_angstrom": 2.108}, "Zr": {"anions_around": 6.85, "median_bond_angstrom": 2.142}}, "largest_force_left_ev_angstrom": 0.045, "structure_from_learned_potential": {"lattice_angstrom": [[10.729, 0.0, 0.0], [0.0, 10.729, 0.0], [0.0, 0.0, 10.729]], "sites_fractional": [["Hf", 0.5844, 0.2908, 0.3408], ["Hf", 0.5825, 0.7481, 0.6736], ["Hf", 0.1244, 0.7995, 0.9439], ["Zr", 0.076, 0.1558, 0.9581], ["Zr", 0.632, 0.9998, 0.1794], ["O", 0.7487, 0.3053, 0.6695], ["O", 0.1967, 0.1771, 0.82], ["Hf", 0.6663, 0.4577, 0.77], ["O", 0.9647, 0.7196, 0.2496], ["O", 0.2356, 0.4833, 0.1624], ["O", 0.6965, 0.642, 0.019], ["O", 0.5304, 0.185, 0.488], ["O", 0.4501, 0.118, 0.7825], ["Hf", 0.076, 0.9265, 0.6579], ["O", 0.4286, 0.6392, 0.0543], ["O", 0.2328, 0.4598, 0.8024], ["O", 0.7287, 0.0884, 0.8105], ["O", 0.4898, 0.1274, 0.2504], ["Zr", 0.2476, 0.6502, 0.6778], ["O", 0.7512, 0.4032, 0.3277], ["O", 0.9153, 0.8395, 0.547], ["O", 0.7089, 0.8855, 0.0227], ["Hf", 0.0372, 0.4332, 0.8318], ["O", 0.1344, 0.5974, 0.3826], ["Zr", 0.0315, 0.4531, 0.4881], ["O", 0.8879, 0.0785, 0.0063], ["Zr", 0.73, 0.9297, 0.4551], ["Zr", 0.6075, 0.1579, 0.6675], ["O", 0.0916, 0.5846, 0.9675], ["O", 0.3211, 0.9204, 0.2912], ["O", 0.7547, 0.8003, 0.7562], ["O", 0.5745, 0.3665, 0.1635], ["O", 0.8304, 0.3104, 0.1116], ["O", 0.1371, 0.9749, 0.0333], ["O", 0.8913, 0.5945, 0.4795], ["Zr", 0.3448, 0.2922, 0.7847], ["Zr", 0.8147, 0.751, 0.136], ["O", 0.7707, 0.0793, 0.5648], ["O", 0.9311, 0.2675, 0.8466], ["O", 0.2085, 0.91, 0.7949], ["Zr", 0.2854, 0.5324, 0.9788], ["O", 0.4074, 0.6501, 0.3375], ["O", 0.066, 0.921, 0.3429], ["O", 0.8911, 0.5597, 0.1023], ["Zr", 0.766, 0.2127, 0.9565], ["Zr", 0.0605, 0.5746, 0.1726], ["Zr", 0.1864, 0.1985, 0.5307], ["O", 0.0602, 0.5708, 0.6554], ["Zr", 0.4216, 0.0344, 0.4206], ["O", 0.5444, 0.4565, 0.4368], ["O", 0.0988, 0.3395, 0.9981], ["Hf", 0.7256, 0.4749, 0.119], ["O", 0.5312, 0.334, 0.7379], ["O", 0.0002, 0.7899, 0.7812], ["O", 0.544, 0.9685, 0.5956], ["O", 0.6981, 0.583, 0.6276], ["O", 0.2434, 0.1405, 0.3568], ["Zr", 0.1652, 0.0094, 0.2234], ["Zr", 0.1885, 0.3053, 0.2305], ["O", 0.5535, 0.6163, 0.8113], ["O", 0.6027, 0.1393, 0.0393], ["O", 0.1906, 0.3659, 0.4238], ["O", 0.2873, 0.0238, 0.5701], ["O", 0.0425, 0.1675, 0.2139], ["O", 0.5217, 0.8625, 0.8252], ["Hf", 0.8849, 0.2561, 0.2829], ["Zr", 0.3668, 0.7578, 0.2008], ["Zr", 0.905, 0.1927, 0.6584], ["O", 0.3355, 0.5307, 0.5791], ["O", 0.9402, 0.8151, 0.0041], ["O", 0.0166, 0.4101, 0.2697], ["O", 0.0571, 0.3308, 0.6504], ["O", 0.4975, 0.8657, 0.1152], ["O", 0.3843, 0.3355, 0.284], ["O", 0.971, 0.0338, 0.7831], ["O", 0.1948, 0.7399, 0.1208], ["O", 0.3907, 0.3677, 0.9649], ["O", 0.7268, 0.1511, 0.2968], ["Zr", 0.8826, 0.6688, 0.675], ["Hf", 0.6999, 0.5702, 0.4255], ["Hf", 0.3546, 0.4898, 0.4039], ["Zr", 0.4491, 0.2433, 0.0962], ["O", 0.266, 0.1775, 0.1066], ["O", 0.1585, 0.7826, 0.5642], ["O", 0.6925, 0.3948, 0.9426], ["O", 0.7798, 0.8999, 0.2673], ["O", 0.9329, 0.287, 0.4655], ["O", 0.2733, 0.6938, 0.8649], ["Hf", 0.5574, 0.7484, 0.9681], ["Hf", 0.8411, 0.9273, 0.8785], ["O", 0.6684, 0.7577, 0.495], ["Hf", 0.0333, 0.7579, 0.4187], ["O", 0.8671, 0.5212, 0.7943], ["Zr", 0.3826, 0.9516, 0.7263], ["O", 0.3981, 0.7705, 0.6395], ["O", 0.6998, 0.6329, 0.2537], ["O", 0.3275, 0.278, 0.6051], ["O", 0.0388, 0.0838, 0.5639], ["O", 0.5681, 0.9376, 0.3544]]}, "structure_after_r2scan": {"lattice_angstrom": [[10.905, -0.11, -0.017], [-0.11, 10.629, -0.106], [-0.017, -0.106, 10.675]], "sites_fractional": [["Hf", 0.6016, 0.2805, 0.3426], ["Hf", 0.5812, 0.7491, 0.6746], ["Hf", 0.1205, 0.7989, 0.9448], ["Zr", 0.0773, 0.1541, 0.95], ["Zr", 0.6307, 0.9972, 0.1789], ["O", 0.7501, 0.3044, 0.6749], ["O", 0.1983, 0.1762, 0.8124], ["Hf", 0.6677, 0.458, 0.7727], ["O", 0.9597, 0.7257, 0.2488], ["O", 0.2283, 0.4961, 0.161], ["O", 0.6901, 0.6378, 0.0229], ["O", 0.534, 0.1855, 0.4908], ["O", 0.4505, 0.1215, 0.7855], ["Hf", 0.0773, 0.9316, 0.6613], ["O", 0.4231, 0.6384, 0.0518], ["O", 0.2307, 0.4558, 0.8018], ["O", 0.7277, 0.0837, 0.812], ["O", 0.4942, 0.1294, 0.2524], ["Zr", 0.2444, 0.6566, 0.6775], ["O", 0.7582, 0.4001, 0.3331], ["O", 0.9144, 0.8426, 0.5469], ["O", 0.7084, 0.8836, 0.0219], ["Hf", 0.0359, 0.4387, 0.8273], ["O", 0.1186, 0.6031, 0.3781], ["Zr", 0.0346, 0.4561, 0.485], ["O", 0.8887, 0.0805, 0.0062], ["Zr", 0.7289, 0.9286, 0.4537], ["Zr", 0.6096, 0.1559, 0.6705], ["O", 0.0876, 0.5854, 0.9665], ["O", 0.3256, 0.9176, 0.2903], ["O", 0.7522, 0.8006, 0.7568], ["O", 0.5779, 0.3631, 0.1729], ["O", 0.8286, 0.309, 0.1141], ["O", 0.1315, 0.9776, 0.0266], ["O", 0.8901, 0.5915, 0.4841], ["Zr", 0.3473, 0.2934, 0.7811], ["Zr", 0.8127, 0.7506, 0.1346], ["O", 0.7717, 0.0801, 0.565], ["O", 0.9337, 0.2723, 0.8468], ["O", 0.2094, 0.9069, 0.7943], ["Zr", 0.28, 0.5293, 0.9778], ["O", 0.4022, 0.639, 0.3394], ["O", 0.0745, 0.9271, 0.343], ["O", 0.8879, 0.5588, 0.1017], ["Zr", 0.7666, 0.211, 0.957], ["Zr", 0.0547, 0.5784, 0.1748], ["Zr", 0.1893, 0.1992, 0.5245], ["O", 0.0578, 0.5739, 0.6617], ["Zr", 0.4212, 0.035, 0.4209], ["O", 0.5493, 0.4487, 0.4383], ["O", 0.1065, 0.3371, 0.0036], ["Hf", 0.7253, 0.4727, 0.1217], ["O", 0.5322, 0.3358, 0.735], ["O", 0.9947, 0.7974, 0.7826], ["O", 0.5444, 0.9681, 0.6018], ["O", 0.6978, 0.5824, 0.6288], ["O", 0.2532, 0.1375, 0.3559], ["Zr", 0.1742, 0.0078, 0.2185], ["Zr", 0.1879, 0.3106, 0.215], ["O", 0.5537, 0.6157, 0.8106], ["O", 0.6061, 0.1386, 0.043], ["O", 0.1901, 0.3664, 0.4155], ["O", 0.2913, 0.0264, 0.572], ["O", 0.0484, 0.1645, 0.2163], ["O", 0.5175, 0.8619, 0.8293], ["Hf", 0.8936, 0.2526, 0.2794], ["Zr", 0.3639, 0.7491, 0.2037], ["Zr", 0.907, 0.1961, 0.6552], ["O", 0.3209, 0.5326, 0.5757], ["O", 0.9374, 0.8142, 0.005], ["O", 0.0147, 0.4094, 0.2661], ["O", 0.0574, 0.3344, 0.6482], ["O", 0.4985, 0.8595, 0.1211], ["O", 0.3739, 0.3386, 0.2639], ["O", 0.9709, 0.0393, 0.7839], ["O", 0.1916, 0.7512, 0.1242], ["O", 0.3896, 0.3668, 0.966], ["O", 0.7338, 0.1462, 0.2982], ["Zr", 0.8803, 0.6698, 0.6756], ["Hf", 0.7045, 0.5658, 0.4282], ["Hf", 0.3669, 0.4751, 0.4084], ["Zr", 0.4492, 0.2427, 0.0975], ["O", 0.2685, 0.1705, 0.1033], ["O", 0.1543, 0.7857, 0.5646], ["O", 0.6908, 0.3909, 0.9442], ["O", 0.7768, 0.899, 0.2669], ["O", 0.9331, 0.2872, 0.4644], ["O", 0.2679, 0.6934, 0.8677], ["Hf", 0.5561, 0.7464, 0.9694], ["Hf", 0.8428, 0.9271, 0.8797], ["O", 0.6657, 0.7564, 0.4962], ["Hf", 0.0302, 0.7666, 0.4171], ["O", 0.8661, 0.5238, 0.7954], ["Zr", 0.3832, 0.9518, 0.7279], ["O", 0.3981, 0.7699, 0.6402], ["O", 0.7027, 0.6296, 0.2574], ["O", 0.3295, 0.2852, 0.5983], ["O", 0.0426, 0.0864, 0.5646], ["O", 0.5691, 0.9405, 0.3572]]}, "run_times": ["r²SCAN and HSE06 on the channel's crystal in our DFT code (4 atoms): 11 s on 16 vCPUs (Intel Xeon).", "melt, quench and vibrations of the glass with PET-MAD, 6 runs (99 atoms): 1,718 to 1,877 s each on 4 vCPUs (AMD EPYC).", "r²SCAN relaxation of the glass in our DFT code, 6 runs (99 atoms): 141 to 843 s each on 16 vCPUs (AMD EPYC, Intel Xeon).", "levels of the glass in our DFT code, once with HSE06 and twice with dielectric-dependent PBE0, 6 runs (99 atoms): 269 to 452 s each on 16 vCPUs (AMD EPYC).", "melt and quench of the insulator on the channel with PET-MAD, 10 runs (282 atoms): 961 to 1,487 s each on 16 vCPUs (AMD EPYC).", "r²SCAN relaxation of the stack in our DFT code, 10 runs (372 atoms): 324 to 933 s each on 16 vCPUs (Intel Xeon)."]}